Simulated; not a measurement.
{"reaction": "IrCl3 → IrCl2 + Cl", "what": "Loss of Cl from iridium trichloride as a radical, in the gas", "about": "Each species is calculated as one uncharged molecule in vacuum, in its lowest form found, whatever its form in a real solid, liquid or vapour. Molecules are chosen to fill series, and some have never been made.", "series": ["Loss of Cl from MCl3 as a radical, in the gas", "Loss of X from IrX3 as a radical, in the gas", "Loss of Cl from IrClₙ as a radical, in the gas"], "method": {"program": "The DFT code, in Gaussian basis sets, with all electrons and scalar relativity (X2C).", "structures": "Shapes, conformers and spins were searched with the learned potential OrbMol-v2. The lowest few of each spin were then relaxed in PBE0-D3(BJ), which also gave the harmonic vibrations. That used x2c-TZVPPall on C and H, and the energies' basis on other atoms.", "energies": "Single points on those structures, each with a search for lower electronic states, in x2c-TZVPPall (quadruple zeta from K on) with added diffuse functions, and with no counterpoise correction. Open shells are unrestricted, and so is a singlet where that lowers it. Each species has the spin that is lowest in ωB97M-V, which is the main method. ωB97M(2) is a double hybrid. Its second-order term can fail badly for a partly filled d shell, above all in the first row.", "CCSD(T)": "On restricted Hartree–Fock orbitals, in x2c-TZVPPall, plus MP2's change on going to x2c-QZVPPall with added diffuse functions. Hf to Hg instead have cc-pwCVTZ-PP and cc-pwCVQZ-PP, with core potentials. The valence is correlated, with any shells just under it, and the rest is frozen. It isn't extrapolated to a complete basis. Where CCSD(T)'s reference wasn't Hartree–Fock's lowest determinant, both runs of MP2 kept that reference, by maximum overlap. ", "thermal_terms": "An ideal gas at 1 bar, of rigid rotors with PBE0-D3(BJ)'s unscaled harmonic vibrations. The entropy of modes under about 100 cm⁻¹ is damped by Grimme's formula. Only one conformer counts, so entropies and free energies of floppy molecules are rough. All the methods share these terms, and the spin–orbit shift.", "charges_and_bond_orders": "Intrinsic charges and spin populations come from the DFT code's own form of intrinsic atomic orbitals, and bond orders are Wiberg–Mayer indices in similar orbitals.", "spin_orbit_coupling": "Its shift is that of self-consistent two-component PBE0, in a triple-zeta basis with spin–orbit core potentials on heavy atoms. A light degenerate radical has its first-order lowering instead, and a free F, Cl or Br atom has its hydride's shift plus that lowering (an atom's from the DFT code's built-in PBE atom)."}, "check_against_measurements": "This reaction counts as unchecked, as the check had too few cases like it. On 30 measured transition metals' bond enthalpies (nearly all to F, Cl or methyl, and none of them to Zr or Hf), ωB97M-V is off by a mean of 18 kJ/mol (4.8%), and passes the marks that were set beforehand.", "check_of_the_search": "Of 139 random reactions that were searched again, with 2.5 times the effort and other random starts, 0 of 263 species and 2 of 32 saddles came out over 4 kJ/mol lower. The largest fall in a barrier was 41 kJ/mol (13%). The reaction enthalpies moved by a mean of 0.1 kJ/mol (0.04%). That leaves out 1 whose repeat hadn't ended.", "doubts": ["Some of these results are doubtful; see the notes after them."], "products_less_reactants": {"enthalpy_at_298_K_kJ_per_mol": {"ωB97M-V": 228.4, "PBE0-D3(BJ)": 249.5, "r²SCAN-D4": 264.8, "ωB97M(2)": 246.0, "CCSD(T)": 230.5}, "agreement": "The 5 values agree on its sign. They span 36 kJ/mol, or 16% of ωB97M-V's.", "its_parts_kJ_per_mol": {"ωB97M-V electronic energy": 239.3, "spin–orbit shift": -10.1, "PBE0-D3(BJ) zero-point energy": -3.4, "heating to 298 K": 2.6}, "PBE0-D3(BJ)_entropy_at_298_K_J_per_mol_K": 103, "ωB97M-V_Gibbs_energy_at_1_bar_kJ_per_mol": {"298 K": 198, "500 K": 177, "700 K": 156}, "D3(BJ)_dispersion's_part_of_PBE0's_value_kJ_per_mol": 6.1}, "the_broken_bond_in_PBE0-D3(BJ)": {"ligand": "Cl", "distances_Å": {"Ir–Cl": 2.174}, "bond_order": 0.97, "relaxed_force_constant_N_per_m": 315, "ligand's_intrinsic_charge_e": -0.2, "ligand's_Bader_charge_e": -0.27, "electronic_energy_to_part_the_unrelaxed_fragments_kJ_per_mol": 273, "their_relaxation_afterwards_kJ_per_mol": {"the rest": -13, "the ligand": 0}}, "ceilings_on_the_rate": {"method": "A rough ceiling, as no path was searched: the equilibrium constant, times the rate at which the two products would rejoin if every collision of hard spheres 5 Å across did so, and at most kT/h. A barrier to rejoining, a change of spin or the need to line up makes the real rate lower, perhaps by powers of ten. It's the forward rate alone, in the high-pressure limit, so a small molecule at a reactor's pressure can be far slower, and a surface far faster. The rates aren't checked against measurements, and an error of 10 kJ/mol changes one 8-fold at 300 °C. The methods share their entropies, whose error can be tenfold too, and isn't in the spread.", "200 °C": {"log10_of_the_rate_per_s": {"ωB97M-V": -10.0, "PBE0-D3(BJ)": -12.3, "r²SCAN-D4": -14.0, "ωB97M(2)": -11.9, "CCSD(T)": -10.2}, "spread_across_methods_in_powers_of_ten": 4.0, "in_ωB97M-V": {"set_by": "the products' parting", "ΔH_kJ_per_mol": 229, "log10_of_the_prefactor_of_exp(−ΔH/RT)_per_s": 15.3}}, "300 °C": {"log10_of_the_rate_per_s": {"ωB97M-V": -5.6, "PBE0-D3(BJ)": -7.6, "r²SCAN-D4": -8.9, "ωB97M(2)": -7.2, "CCSD(T)": -5.8}, "spread_across_methods_in_powers_of_ten": 3.3, "in_ωB97M-V": {"set_by": "the products' parting", "ΔH_kJ_per_mol": 229, "log10_of_the_prefactor_of_exp(−ΔH/RT)_per_s": 15.3}}, "400 °C": {"log10_of_the_rate_per_s": {"ωB97M-V": -2.6, "PBE0-D3(BJ)": -4.2, "r²SCAN-D4": -5.4, "ωB97M(2)": -3.9, "CCSD(T)": -2.7}, "spread_across_methods_in_powers_of_ten": 2.8, "in_ωB97M-V": {"set_by": "the products' parting", "ΔH_kJ_per_mol": 230, "log10_of_the_prefactor_of_exp(−ΔH/RT)_per_s": 15.3}}}, "species": [{"species": "IrCl3", "name": "iridium trichloride", "formula": "Cl3Ir", "spin": "triplet", "⟨S²⟩_in_ωB97M-V": 2.015, "spins_tried": ["singlet", "triplet", "quintet"], "electronic_energies_of_other_low_spins_over_this_one_kJ_per_mol": {"singlet": {"ωB97M-V": 21.7, "PBE0-D3(BJ)": 20.7, "r²SCAN-D4": 18.8, "ωB97M(2)": 11.1}}, "starts_relaxed": {"by the learned potential": 54, "by DFT, until clearly higher": 15}, "in_PBE0-D3(BJ)": {"bonds_to_the_centre": [{"ligand": "Cl", "count": 3, "distances_Å": {"Ir–Cl": 2.174}, "bond_order": 0.97, "relaxed_force_constant_N_per_m": 315, "ligand's_intrinsic_charge_e": -0.2}], "angles_degrees": {"Cl–Ir–Cl": [103, 154]}, "centre's_charge_e": {"intrinsic": 0.77, "Bader": 0.97}, "centre's_intrinsic_spin_population": 1.38, "dipole_moment_D": 0.98, "highest_filled_level_eV": -7.67, "orbital_gap_eV": 3.01, "zero_point_energy_kJ_per_mol": 9.3, "entropy_at_298_K_J_per_mol_K": 354, "strongest_harmonic_infrared_bands_[cm⁻¹,km/mol]": [[408, 12], [418, 126]], "atoms_Å": "Ir 0.000 0.000 0.000; Cl -0.477 1.167 -1.771; Cl -1.819 0.128 1.182; Cl 2.036 -0.660 -0.375"}}, {"species": "IrCl2", "name": "iridium dichloride", "formula": "Cl2Ir", "spin": "quartet", "⟨S²⟩_in_ωB97M-V": 3.761, "spins_tried": ["doublet", "quartet"], "electronic_energies_of_other_low_spins_over_this_one_kJ_per_mol": {"broken-symmetry doublet (a mixture of spins, with ⟨S²⟩ = 1.53 in ωB97M-V)": {"ωB97M-V": 55.7, "PBE0-D3(BJ)": 50.5, "r²SCAN-D4": 41.6, "ωB97M(2)": 48.5}}, "starts_relaxed": {"by the learned potential": 18, "by DFT, until clearly higher": 6}, "in_PBE0-D3(BJ)": {"bonds_to_the_centre": [{"ligand": "Cl", "count": 2, "distances_Å": {"Ir–Cl": 2.175}, "bond_order": 0.91, "relaxed_force_constant_N_per_m": 308, "ligand's_intrinsic_charge_e": -0.34}], "angles_degrees": {"Cl–Ir–Cl": [180]}, "centre's_charge_e": {"intrinsic": 0.68, "Bader": 0.78}, "centre's_intrinsic_spin_population": 2.43, "dipole_moment_D": 0.0, "highest_filled_level_eV": -7.88, "orbital_gap_eV": 3.19, "zero_point_energy_kJ_per_mol": 5.9, "entropy_at_298_K_J_per_mol_K": 291, "strongest_harmonic_infrared_bands_[cm⁻¹,km/mol]": [[428, 104]], "atoms_Å": "Ir 0.000 0.000 0.000; Cl -1.818 0.476 1.097; Cl 1.818 -0.476 -1.096"}}, {"species": "Cl", "name": "chlorine atom", "formula": "Cl", "smiles": "[Cl]", "spin": "doublet", "⟨S²⟩_in_ωB97M-V": 0.752}], "notes_on_the_results": {"doubts": ["IrCl2 has a degenerate ground state, whose spin–orbit lowering (about 44 kJ/mol to first order) is treated only roughly, and may be missed in part or wholly. Every method shares that error.", "The DFT code warned of IrCl3 in CCSD(T) (reference not lowest), so that method's value is less sure."]}, "run_times": ["search over shapes, conformers and spins, with the learned potential OrbMol-v2, 2 runs (3 to 4 atoms): 10 to 35 s each on 4 vCPUs (AMD EPYC).", "PBE0-D3(BJ) relaxations and vibrations, in the DFT code, 3 runs (1 to 4 atoms): 5 to 2,957 s each on 4 vCPUs (AMD EPYC, Intel Xeon).", "single points in four functionals, with PBE0's charges and bond orders, in the DFT code, 5 runs (1 to 4 atoms): 7 to 373 s each on 4 vCPUs (AMD EPYC, Intel Xeon).", "PBE0 single points without and with spin–orbit coupling, in the DFT code, 3 runs (2 to 4 atoms): 3 to 39 s each on 4 vCPUs (AMD EPYC).", "CCSD(T) in a triple-zeta basis, and MP2 in a quadruple-zeta one, in the DFT code, 3 runs (3 to 4 atoms): 94 to 1,250 s each on 8 vCPUs (AMD EPYC, Intel Xeon).", "CCSD(T) in a triple-zeta basis, and MP2 in a quadruple-zeta one, in the DFT code (1 atoms): 4 s on 4 vCPUs (AMD EPYC).", "PBE0-D3(BJ) single points of the two unrelaxed fragments, in the DFT code (3 atoms): 16 s on 4 vCPUs (AMD EPYC)."]}